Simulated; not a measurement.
{"formula": "Cu9Ga2Al", "space_group": "P4/mmm", "property": "plasma frequency and Fermi velocity", "method": {"name": "r²SCAN", "program": "The DFT code and BoltzTraP2 26.3.1", "known_error": "In our tests on 28 metals, its plasma frequencies missed the measured ones by 13% in the median and were mostly too high, most of all in the magnets Fe and FeSn, at 1.7 and 2.6 times the measured."}, "notes": ["BoltzTraP2 interpolated the bands from 6084 irreducible k-points. The sums over the Fermi surface are at 300 K, without spin–orbit coupling. The plasma frequency is Drude's, unscreened. All electrons are taken to have one mean free path λ, which isn't calculated. Correlations that make electrons heavier are left out."], "values": {"plasma_frequency_eV": 8.31, "rms_fermi_velocity_1e5_m_per_s": 10.7, "resistivity_times_mean_free_path_1e-16_ohm_m2": 7.84, "lowest_plasma_frequency_eV": 8.21, "highest_plasma_frequency_eV": 8.37, "resistivity_times_mean_free_path_along_best_axis_1e-16_ohm_m2": 7.77, "resistivity_times_mean_free_path_along_worst_axis_1e-16_ohm_m2": 7.96}, "structure": {"cell": {"a": 3.655, "c": 10.882}, "sites": [["Cu", "1a", 0, 0, 0], ["Cu", "2e", 0, 0.5, 0.5], ["Cu", "2g", 0, 0, 0.3335], ["Cu", "4i", 0, 0.5, 0.166], ["Ga", "2h", 0.5, 0.5, 0.3329], ["Al", "1c", 0.5, 0.5, 0]], "relaxed_in": "r²SCAN", "starting_structure": "a calculated one from the Alexandria database"}, "ground_state": {"method": "r²SCAN", "program": "dft", "energy_above_hull_meV_per_atom": 9, "magnetic_order": "none"}, "notes_on_the_results": {"notes": ["The plasma frequency is 8.37 eV in the ab plane and 8.21 along c, with a root mean square of 8.31. On their own k-mesh, these sums have 0.28 states per eV and atom at the Fermi level.", "The resistivity times λ is 7.77 × 10⁻¹⁶ Ω m² in the ab plane and 7.96 along c, with a harmonic mean of 7.84."]}, "run_times": {"this_property": ["r²SCAN single point with band energies (12 atoms, 324 k-points, bands at 60 k-points): 22 s on 4 vCPUs (AMD EPYC).", "r²SCAN single point with band energies, 20 runs (12 atoms, 324 k-points): from 11 s (bands at 140 k-points) to 25 s (bands at 741 k-points) on 16 vCPUs (AMD EPYC), summing to 6.7 min.", "BoltzTraP2, band interpolation and Boltzmann transport, 5 runs (12 atoms, 6 bands): from 12 s (355 irreducible k-points) to 51 s (2,223 irreducible k-points) on 4 vCPUs (AMD EPYC), summing to 1.8 min.", "BoltzTraP2, band interpolation and Boltzmann transport (12 atoms, 6 bands, 6,084 irreducible k-points): 3.1 min on 32 vCPUs (AMD EPYC).", "Together these used 3.6 vCPU-hours."]}}